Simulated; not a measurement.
{"formula": "Ba3Mg7Zn4", "space_group": "C2/m", "property": "plasma frequency and Fermi velocity", "method": {"name": "r²SCAN", "program": "The DFT code and BoltzTraP2 26.3.1", "known_error": "In our tests on 28 metals, its plasma frequencies missed the measured ones by 13% in the median and were mostly too high, most of all in the magnets Fe and FeSn, at 1.7 and 2.6 times the measured."}, "notes": ["BoltzTraP2 interpolated the bands from 2998 irreducible k-points. The sums over the Fermi surface are at 300 K, without spin–orbit coupling. The plasma frequency is Drude's, unscreened. All electrons are taken to have one mean free path λ, which isn't calculated. Correlations that make electrons heavier are left out."], "values": {"plasma_frequency_eV": 2.82, "rms_fermi_velocity_1e5_m_per_s": 3.99, "resistivity_times_mean_free_path_1e-16_ohm_m2": 26.8, "lowest_plasma_frequency_eV": 2.31, "highest_plasma_frequency_eV": 3.17, "resistivity_times_mean_free_path_along_best_axis_1e-16_ohm_m2": 21.2, "resistivity_times_mean_free_path_along_worst_axis_1e-16_ohm_m2": 38.2}, "structure": {"cell": {"a": 17.807, "b": 4.97, "c": 10.14, "beta": 122.62}, "sites": [["Ba", "2a", 0, 0, 0], ["Ba", "4i", 0.3011, 0, 0.2964], ["Mg", "2c", 0, 0, 0.5], ["Mg", "4i", 0.1533, 0, 0.4275], ["Mg", "4i", 0.3251, 0, 0.9794], ["Mg", "4i", 0.4956, 0, 0.693], ["Zn", "4i", 0.1243, 0, 0.8321], ["Zn", "4i", 0.3371, 0, 0.7001]], "relaxed_in": "r²SCAN", "starting_structure": "a calculated one from the Alexandria database"}, "ground_state": {"method": "r²SCAN", "program": "dft", "energy_above_hull_meV_per_atom": 44, "magnetic_order": "none"}, "notes_on_the_results": {"notes": ["The plasma frequency is 3.17 eV along b, 2.92 at 5° from the normal to the bc plane and 2.31 at 5° from c, with a root mean square of 2.82. On their own k-mesh, these sums have 0.52 states per eV and atom at the Fermi level.", "The resistivity times λ is 21.2 × 10⁻¹⁶ Ω m² along b, 25.8 at 9° from the normal to the bc plane and 38.2 at 9° from c, with a harmonic mean of 26.8."]}, "run_times": {"this_property": ["r²SCAN single point with band energies, 10 runs (14 atoms, 135 k-points): from 12 s (bands at 64 k-points) to 67 s (bands at 1,499 k-points) on 16 vCPUs (AMD EPYC), summing to 6.7 min.", "BoltzTraP2, band interpolation and Boltzmann transport, 5 runs (14 atoms): from 4 s (8 bands, 64 irreducible k-points) to 73 s (9 bands, 2,998 irreducible k-points) on 4 vCPUs (AMD EPYC), summing to 98 s.", "Together these used 1.9 vCPU-hours."]}}